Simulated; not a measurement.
{"formula": "Ti3V2Zn", "space_group": "P4/mmm", "property": "magnetic moments under pressure", "method": {"name": "r²SCAN, from cells of slightly less and more volume with the shape and atoms relaxed, at 0 K", "program": "dft", "known_error": "In our tests of r²SCAN on three strongly magnetic metals, the net moment's fall with pressure was within 12% of the measured one in two of them, but three times too small in YFe₂, and in 29 crystals whose d ln m/d ln V was 1 or more, another meta-GGA found no magnetic order in half, and typically differed by a factor of two in the rest."}, "notes": ["r²SCAN can give V, Cr or Mn moments that are too large, or that the real metal lacks, and may then make it far too soft. In one test, on ten metals in which a third or more of the atoms were of those elements and had at least 1 μB, three bulk moduli were 24 to 43% below the measured ones, and the rest within 18%.", "The remaining notes are on the crystal's structure and ground state.", "r²SCAN can give a metal moments that are too large, or that the real one lacks, and can choose the wrong order.", "r²SCAN's large moments on V made several metals' volumes over 5% too large in our tests."], "values": {"log_moment_slope_with_log_volume": 1.1, "hydrostatic_bulk_modulus_GPa": 121}, "structure": {"cell": {"a": 3.171, "c": 9.484}, "sites": [["Ti", "1a", 0, 0, 0], ["Ti", "2g", 0, 0, 0.3363], ["V", "2h", 0.5, 0.5, 0.1674], ["Zn", "1d", 0.5, 0.5, 0.5]], "relaxed_in": "r²SCAN", "starting_structure": "a calculated one from the Alexandria database"}, "ground_state": {"method": "r²SCAN", "program": "dft", "energy_above_hull_meV_per_atom": 0, "magnetic_order": "antiferromagnetic"}, "notes_on_the_results": {"notes": ["With 2% less and more volume (steps of 0.02 in ln V), and the shape and atoms relaxed, in the same magnetic order, the pressure changes by +2.50 and −2.33 GPa, which is a bulk modulus of 121 GPa. Each 1% of volume changes a by 0.33% and c by 0.34%.", "The integral of the spin density's size, which is 1.01 μB per atom, changes by −2.25% when squeezed and by +2.16% when stretched, so d ln m/d ln V is 1.10."]}, "run_times": {"this_property": ["r²SCAN relaxation in a fixed cell, 5 runs (12 atoms, 486 k-points, spin-polarised): from 33 s (2 steps) to 82 s (3 steps) on 16 vCPUs (Intel Xeon), summing to 4.5 min."]}}